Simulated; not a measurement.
{"formula": "Mg4Ag5Au", "space_group": "C2/m", "property": "plasma frequency and Fermi velocity", "method": {"name": "r²SCAN", "program": "The DFT code and BoltzTraP2 26.3.1", "known_error": "In our tests on 28 metals, its plasma frequencies missed the measured ones by 13% in the median and were mostly too high, most of all in the magnets Fe and FeSn, at 1.7 and 2.6 times the measured."}, "notes": ["BoltzTraP2 interpolated the bands from 2684 irreducible k-points. The sums over the Fermi surface are at 300 K, without spin–orbit coupling. The plasma frequency is Drude's, unscreened. All electrons are taken to have one mean free path λ, which isn't calculated. Correlations that make electrons heavier are left out."], "structure": {"cell": {"a": 14.02, "b": 4.606, "c": 5.719, "beta": 106.37}, "sites": [["Mg", "4i", 0.1947, 0, 0.7962], ["Mg", "4i", 0.405, 0, 0.6095], ["Ag", "2a", 0, 0, 0], ["Ag", "4i", 0.2046, 0, 0.3027], ["Ag", "4i", 0.3951, 0, 0.094], ["Au", "2c", 0, 0, 0.5]], "relaxed_in": "r²SCAN", "starting_structure": "a calculated one from the Alexandria database"}, "values": {"plasma_frequency_eV": 7.51, "rms_fermi_velocity_1e5_m_per_s": 11.7, "resistivity_times_mean_free_path_1e-16_ohm_m2": 10.7, "lowest_plasma_frequency_eV": 7.25, "highest_plasma_frequency_eV": 7.85, "resistivity_times_mean_free_path_along_best_axis_1e-16_ohm_m2": 9.99, "resistivity_times_mean_free_path_along_worst_axis_1e-16_ohm_m2": 11.5}, "ground_state": {"method": "r²SCAN", "program": "dft", "energy_above_hull_meV_per_atom": 31, "magnetic_order": "none"}, "notes_on_the_results": {"notes": ["The plasma frequency is 7.85 eV along b, 7.41 at 15° from a and 7.25 at 15° from the normal to the ab plane, with a root mean square of 7.51. On their own k-mesh, these sums have 0.28 states per eV and atom at the Fermi level.", "The resistivity times λ is 9.99 × 10⁻¹⁶ Ω m² along b, 10.8 at 5° from [10−1] and 11.5 at 24° from the normal to the ab plane, with a harmonic mean of 10.7."]}, "run_times": {"this_property": ["r²SCAN single point with band energies, 9 runs (10 atoms, 280 k-points): from 9 s (bands at 119 k-points) to 28 s (bands at 895 k-points) on 16 vCPUs (AMD EPYC), summing to 3.1 min.", "BoltzTraP2, band interpolation and Boltzmann transport, 4 runs (10 atoms, 6 bands): from 9 s (119 irreducible k-points) to 41 s (2,684 irreducible k-points) on 4 vCPUs (AMD EPYC), summing to 74 s.", "Together these used 54 vCPU-minutes."]}}